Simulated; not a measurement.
{"formula": "CoRh4Ga5", "space_group": "P4/mmm", "property": "magnetic moments under pressure", "method": {"name": "r²SCAN, from cells of slightly less and more volume with the shape and atoms relaxed, at 0 K", "program": "dft", "known_error": "In our tests of r²SCAN on three strongly magnetic metals, the net moment's fall with pressure was within 12% of the measured one in two of them, but three times too small in YFe₂, and in 29 crystals whose d ln m/d ln V was 1 or more, another meta-GGA found no magnetic order in half, and typically differed by a factor of two in the rest."}, "notes": ["The remaining notes are on the crystal's structure and ground state.", "r²SCAN can give a metal moments that are too large, or that the real one lacks, and can choose the wrong order."], "caution": "Some of these results are doubtful; see the notes after them.", "structure": {"cell": {"a": 2.976, "c": 14.918}, "sites": [["Co", "1a", 0, 0, 0], ["Rh", "2g", 0, 0, 0.1959], ["Rh", "2g", 0, 0, 0.3988], ["Ga", "1d", 0.5, 0.5, 0.5], ["Ga", "2h", 0.5, 0.5, 0.0909], ["Ga", "2h", 0.5, 0.5, 0.2956]], "relaxed_in": "r²SCAN", "starting_structure": "a calculated one from the Alexandria database"}, "values": {"log_moment_slope_with_log_volume": 1.75, "hydrostatic_bulk_modulus_GPa": 201}, "ground_state": {"method": "r²SCAN", "program": "dft", "energy_above_hull_meV_per_atom": 0, "magnetic_order": "ferromagnetic", "kind_of_order_is_decided_in_this_method": false}, "notes_on_the_results": {"notes": ["With 2% less and more volume (steps of 0.02 in ln V), and the shape and atoms relaxed, in the same magnetic order, the pressure changes by +4.21 and −3.82 GPa, which is a bulk modulus of 201 GPa. Each 1% of volume changes a by 0.33% and c by 0.33%.", "The integral of the spin density's size, which is 0.15 μB per atom, changes by −3.57% when squeezed and by +3.44% when stretched, so d ln m/d ln V is 1.75. The net moment changes by −0.031 and +0.030 μB per formula unit.", "Its elastic constants didn't settle whether the structure is mechanically stable, and these results are for it with its symmetry kept.", "The remaining notes are on the crystal's structure and ground state.", "The magnetic order is undecided, since the lowest states are too close to rank with confidence."]}, "run_times": {"this_property": ["r²SCAN relaxation in a fixed cell, 5 runs (10 atoms, 676 k-points, spin-polarised): from 11 s (3 steps) to 26 s (2 steps) on 16 vCPUs, summing to 1.9 min."]}}